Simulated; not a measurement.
{"formula": "PbBi6PtI12", "space_group": "R-3", "property": "refractive index and optical absorption", "method": {"name": "r²SCAN+rVV10 by independent particles, moved to HSE06's gap, without excitons, local fields, phonons or spin–orbit coupling", "program": "dft", "known_error": "In our tests on 54 crystals with direct gaps over 1.2 eV, it missed the refractive index measured below the gap by 3% on average, while Abbe numbers were about a quarter too high, and absorption near the edge was often only half the measured."}, "notes": ["The onsets share the error of HSE06's gap. In our tests on nine compounds of Pd, Pt or Ir without moments, none an oxide, fluoride or chloride, HSE06 missed the measured gap by 0.3 eV on average, either way.", "In our tests on five halides of Tl or Pb, HSE06's gap with the coupling was 0.4 to 1.0 eV narrower than the measured one.", "Coordinates of k are in the reciprocal axes of the conventional cell.", "The remaining notes are on the crystal's structure and ground state.", "The ground state's band edges weren't searched for again with spin–orbit coupling, so its gap with that may be too wide. The ground state's two gaps alone don't show whether spin–orbit coupling has inverted the bands.", "Without spin–orbit coupling, the gap in r²SCAN+rVV10 of a compound of Pb, Bi or Po can be far wider than the real one, as it is in PbTe and Bi₂Te₃.", "With spin–orbit coupling a gap in r²SCAN+rVV10 is usually too narrow, unless the bands are inverted, so it needn't be nearer the real one than the gap without."], "caution": "Some of these results are doubtful; see the notes after them.", "structure": {"cell": {"a": 15.948, "c": 11.006}, "sites": [["Pb", "3a", 0, 0, 0], ["Bi", "18f", 0.0544, 0.1603, 0.3595], ["Pt", "3b", 0, 0, 0.5], ["I", "18f", 0.0318, 0.6028, 0.1725], ["I", "18f", 0.0616, 0.1866, 0.8299]], "relaxed_in": "r²SCAN+rVV10", "starting_structure": "a calculated one from the Open Quantum Materials Database"}, "values": {"refractive_index_at_long_wavelengths": 2.9, "electronic_permittivity": 8.39, "refractive_index_at_589_nm": 3.69, "refractive_index_at_589_nm_by_polarisation": {"across c": 3.77, "along c": 3.51}, "birefringence_at_long_wavelengths": 0.045, "birefringence_at_589_nm": 0.263, "abbe_number": null, "onset_of_direct_absorption_at_1_per_μm_eV": 2.1, "onset_above_band_gap_eV": 0.39, "onset_of_direct_absorption_at_10_per_μm_eV": 2.28, "direct_absorption_at_589_nm_per_μm": 1.1, "efficiency_of_an_ideal_solar_cell_0.5_μm_thick_by_direct_absorption_percent": 18.4}, "ground_state": {"method": "r²SCAN+rVV10", "program": "dft", "energy_above_hull_meV_per_atom": 0, "magnetic_order": "none"}, "notes_on_the_results": {"notes": ["Every transition is moved up by 0.32 eV, which makes the least direct gap 1.84 eV, as in HSE06. The band gap in HSE06 is 1.71 eV, and without phonons nothing is absorbed between the two.", "The transition across r²SCAN+rVV10's least direct gap, at the zone-boundary point k = (0, 1, 0.5), is forbidden or nearly so: its Kane energy 2|p|²/m is under 0.01 eV. The first transition at that point whose mean Kane energy is 1 eV or more lies 0.26 eV higher.", "The polarisations' onsets lie close together: their spread, from where one reaches 1 per μm to where all do, is 0.07 eV.", "Up to 9 eV, the mean ε₂, smoothed by 0.1 eV, has peaks of 9.6 at 2.7 eV and 17 at 4.3 eV.", "Light of 589 nm lies above the direct gap, so the index there is the real part of a complex one, which we haven't tested and which can change fast with the wavelength. The mean index rises by 0.4873 from 656 to 486 nm, for an Abbe number of 5.5, which doesn't count, since the crystal absorbs at or near those wavelengths.", "Sunlight (AM1.5G) offers 22.1 mA/cm² above the band gap of 1.71 eV, of which a film 500 nm thick on a mirror, with no reflection at its front, absorbs 14.3 by direct transitions. With only the radiative loss of a perfect absorber with that gap, a film's efficiency would be 18.4%.", "Local fields would lower the index and the absorption most for light polarised perpendicular to its chains. If p, d or f levels of Pb, Bi, Pt and I form a band edge, spin–orbit coupling mixes them, which can brighten a weak or forbidden transition, though not one that parity forbids.", "Spin–orbit coupling, which is left out, narrows the least direct gap by 0.71 eV, and may move the onsets by as much. The absorption at 589 nm could then be much stronger. A solar cell's efficiency could be far from this one."]}, "run_times": {"this_property": ["HSE06 single point with band energies (20 atoms, 3×3×3 k-mesh, bands at 3 k-points): 66 s on 32 vCPUs (AMD EPYC).", "r²SCAN+rVV10 single point with independent-particle optics (20 atoms, 3×3×3 k-mesh, 302 bands, k·p interpolation between the k-points): 2.3 min on 4 vCPUs (AMD EPYC).", "r²SCAN+rVV10 single point with independent-particle optics (20 atoms, 3×3×3 k-mesh, 1 k-point for the optics, 49 empty bands): 31 s on 16 vCPUs (AMD EPYC).", "Together these used 53 vCPU-minutes."]}}